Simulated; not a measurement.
{"property": "XPS core-level shifts at a defect", "host": "monoclinic ZrO₂", "formula": "ZrO2", "space_group": "P2_1/c", "defect": "Ca on a site of Zr next to N on a site of O", "symbol": "Ca_Zr–N_O(+3)", "charge": 3, "series": ["Core-level shifts of Ca in monoclinic ZrO₂"], "method": "Every value is calculated by DFT, and not measured, in the plane-wave PAW program VASP 6.6.1. The cell has 144 sites, on a lattice from r²SCAN in our DFT code, with one mean-value k-point, a cutoff of 410 eV and the PAW files Ca_sv, N, O and Zr_sv. The start is the lowest state of this charge in an earlier search of many sites, shapes and spins, in r²SCAN and HSE06. Its relaxation is in the meta-GGA r²SCAN, as a closed shell. That state's bonds, charges and core levels are used to choose at most three atoms, within 5.5 Å of the defect. On that structure, r²SCAN, the screened hybrid HSE06 and the GGA PBEsol give each one's binding energy as the difference of two total energies (ΔSCF), without and with a whole core hole. Its electron leaves the cell, the valence electrons relax, and the atoms and the other core electrons are held. The hole has no spin, and there is no spin–orbit coupling. Such an energy holds a constant of the PAW file, so only its shift is given, from a reference in the same supercell. Our own code aligns each cell with the perfect one by its far atoms' core levels, and takes out the potential of a charged defect's images, as Kumagai and Oba's point charges (Phys. Rev. B 89, 195205) in the crystal's calculated static permittivity. Bader charges are from critic2, with the smooth valence density summed in the whole density's basins, so they can differ from all-electron ones. The warm-ups start from neutral atoms' density, which in a charged cell draws a harmless warning from VASP's mixer (BRMIX).", "definitions": "A positive shift is to a higher binding energy. It's that between two peaks of one sample, with one Fermi level, in the limit of few defects. A defect that moves the Fermi level also moves all the peaks together, which isn't counted. A charged defect's own potential is counted, with no screening by free carriers or by a nearby defect of the other sign. The initial-state part is from the Kohn–Sham core level in the ground state, and the screening part is the rest, which is negative where the electrons screen the hole better than at the reference. The final state is the one that an SCF with a closed shell reached, and there are no satellites, widths or intensities. Few atoms lie beside a dilute defect, so a shift doesn't show that its peak could be seen. A small v is a vacancy.", "lab_check": "This method missed its lab check, whose mark was a mean miss of 25%. On 36 shifts of a host's atom with one or two known bonds changed, r²SCAN's mean miss was 0.63 eV, or 56% of the measured shifts' mean size (59% in HSE06 and 52% in PBEsol). Of the 34 that were measured at 0.3 eV or more, it gave 33 the right sign and 1 almost no shift, but it gave the smaller shift of Si–H in silicon the wrong sign. All are lines of O, C, Si, Ge or As, so no metal's line was checked, and none was measured at a lone defect in a bulk crystal. They are of the same bond at a surface, at an interface or in a film, where its strain, screening and charge differ. Our shift was too large in 13 of the 14 where our defect was charged (mostly O–H), and too small in 15 of the 22 where it was neutral. On 6 shifts between two forms of a guest, mostly in heavily doped or implanted samples, r²SCAN's mean miss was 2.55 eV (89%), with every sign right. Most of that miss is from two shifts in SiO₂ between forms of opposite charge, which it made about 2.5 times too large.", "known_error": "In our tests in r²SCAN, a cell about twice as large moved 35 shifts at 16 charged defects by a mean 0.02 eV (1.5% of their mean size) and at most 0.08, and 12 shifts at 6 neutral ones by a mean 0.04 eV (6%) and at most 0.15, at a deep defect in silicon. A cutoff of 600 eV with harder PAW files for the light elements moved 20 shifts by a mean 0.01 eV (0.7%). Like atoms' core levels in the perfect cells differ by up to 0.04 eV, and mostly by under 0.01, so a shift of under 0.1 eV means little. Searching 61 defects again, with three times the random moves, found a lower state at 7 of their 183 stable charges (4%).", "lines": [{"line": "Ca 2p", "atom": "Ca1", "which": "the defect's own Ca", "neighbours_in_r²SCAN": "6 O at 2.15 to 2.35 Å", "Bader_charge_in_r²SCAN_e": 1.56, "against": "the line of Ca_Zr(-2) in the same crystal", "shift_eV": {"r²SCAN": 1.33, "HSE06": 1.43, "PBEsol": 1.28}, "agreement_between_methods": "The three methods agree on the sign. They span 0.15 eV, or 11% of their mean size.", "parts_in_r²SCAN_eV": {"initial_state": 1.34, "screening": -0.01}, "alignment_and_images_included_in_r²SCAN_eV": 0.82, "reference_sites_in_r²SCAN": [{"neighbours": "7 O at 2.21 to 2.41 Å", "Bader_charge_e": 1.56}]}, {"line": "N 1s", "atom": "N2", "which": "the defect's own N", "neighbours_in_r²SCAN": "2 O at 1.26 to 1.30 Å and 2 Zr at 2.47 to 2.73 Å", "Bader_charge_in_r²SCAN_e": 0.53, "against": "the line of N_O(-1) in the same crystal", "no_value": {"r²SCAN": "With the core hole, a level was partly filled."}}, {"line": "O 1s", "atom": "O3", "which": "the O whose bonds the defect changes most, or one of several such, which is on or near a site of its own, 1.3 Å from the nearest part of the defect", "neighbours_in_r²SCAN": "1 N at 1.26 Å, 1 Ca at 2.30 Å and 1 Zr at 2.31 Å", "Bader_charge_in_r²SCAN_e": -0.7, "against": "the line of O on the same kind of site in the perfect crystal", "no_value": {"r²SCAN": "With the core hole, the far atoms feel about half of the usual charge or less, by a rough test of ours. So unless a filled defect level is only polarised, the valence band may have given the defect much of an electron, leaving a hole spread over the cell, whose energy this cell can't give."}}], "structure_in_r²SCAN": {"shape": "One Ca lies on a 7-fold site of Zr, with 6 O at 2.15 to 2.35 Å. One N lies between the sites, with 2 O at 1.26 to 1.30 Å and 2 Zr at 2.47 to 2.73 Å. A 3-fold site of O is empty, 2.32 Å from the Ca and 2.24 Å from the N. Those two atoms are 3.07 Å apart. Of the host's other atoms, these have drawn apart: O–Zr from 2.16 to 2.91 Å. The empty site of O is of kind 2 of 2, which has 3 Zr at 2.05 to 2.16 Å in the perfect crystal.", "largest_force_eV_per_Å": 0.03, "triplet_above_the_closed_shell_at_this_structure_and_k_point_eV": 1.74, "nearest_and_most_shifted_atoms": {"columns": "atom, x, y and z (Å from the defect's middle), Bader charge (e), and initial-state shift (eV; Ca 2p, N 1s, O 1s and Zr 3d) from its own site in the perfect crystal, or for one of the defect's own atoms from its reference", "rows": ["Ca1 0.599 1.240 0.918 +1.56 +1.34", "N2 -0.364 -1.568 0.131 +0.53 +9.26", "O3 -0.722 -0.646 0.905 -0.70 +4.94", "O4 -0.963 -2.676 0.438 -0.76 +4.45", "O5 1.325 2.626 2.399 -1.34 +0.05", "O6 -1.385 2.044 0.444 -1.30 +0.20", "O7 1.733 2.641 -0.402 -1.34 +0.14", "Zr8 1.101 -1.346 -1.844 +2.63 +0.59", "O9 1.981 -0.200 -0.283 -1.37 +0.31", "O10 1.551 -0.140 2.558 -1.35 +0.34", "Zr11 -2.215 1.551 -1.351 +2.60 +0.47", "O12 -0.724 -2.368 -2.111 -1.27 +0.62", "O13 0.081 -0.318 -3.367 -1.32 +0.67", "O14 1.683 -2.803 -0.366 -1.33 +0.57", "O15 -0.728 2.753 -2.079 -1.31 +0.58", "Zr16 -2.770 -1.598 1.412 +2.61 +0.81", "O17 -1.624 -2.270 3.002 -1.31 +0.85", "O18 -3.435 -2.718 -0.289 -1.36 +0.86", "O19 2.074 -2.738 -3.003 -1.33 +0.78", "O20 -3.532 -0.091 2.554 -1.34 +0.87", "O21 -4.094 -2.793 2.330 -1.33 +0.88"]}, "references": {"Ca_Zr(-2)": "One Ca lies on a 7-fold site of Zr, with 7 O at 2.21 to 2.41 Å.", "N_O(-1)": "One N lies on a 4-fold site of O, with 4 Zr at 2.11 to 2.19 Å and 4 O at 2.59 to 2.72 Å. The site of O that holds N is of kind 1 of 2, which has 4 Zr at 2.15 to 2.27 Å in the perfect crystal."}, "primitive_cell_Å": ["5.1534 0.0000 -0.0098", "0.0000 5.2249 0.0000", "-0.8617 0.0000 5.2606"], "supercell_matrix": [[-1, -2, -1], [1, -2, 1], [-2, 1, 1]], "nearest_image_Å": 12.5}, "run_times": ["r²SCAN relaxation in VASP, with core levels and a triplet's single point, 3 runs (144 atoms): 720 to 1,801 s each on 16 vCPUs (Intel Xeon).", "r²SCAN relaxation of the perfect cell in VASP, with core levels and Bader charges (144 atoms): 405 s on 16 vCPUs (AMD EPYC).", "r²SCAN single point in VASP, and its Bader charges in critic2, 4 runs (144 atoms): 221 to 431 s each on 16 vCPUs (AMD EPYC, Intel Xeon).", "r²SCAN single points without a core hole and with each, in VASP, from a semilocal warm-up, 4 runs (144 atoms): 501 to 1,329 s each on 16 vCPUs (AMD EPYC, Intel Xeon).", "HSE06 single point without a core hole, in VASP, from a semilocal warm-up, 3 runs (144 atoms): 1,163 to 1,351 s each on 16 vCPUs (AMD EPYC, Intel Xeon).", "HSE06 single point with a core hole, in VASP, from a semilocal warm-up, 4 runs (144 atoms): 1,145 to 1,295 s each on 16 vCPUs (AMD EPYC, Intel Xeon).", "PBEsol single points without a core hole and with each, in VASP, from a semilocal warm-up, 3 runs (144 atoms): 300 to 529 s each on 16 vCPUs (AMD EPYC).", "PBEsol single point without a core hole, in VASP, from a semilocal warm-up (144 atoms): 140 s on 16 vCPUs (AMD EPYC)."]}